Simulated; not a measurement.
{"formula": "YOF", "space_group": "Pnma", "property": "point defect", "of": {"defect": "Mg on Y's site"}, "method": {"name": "HSE06 supercell at one k-point, with the atoms held where r²SCAN left them after a search in PBEsol, and corrected for its size", "program": "VASP 6.6.1, with our DFT code for the band gap and the permittivities, and pydefect 0.10.1 for the correction", "known_error": "Only two deep acceptors' levels were checked, which were 0.06 and 0.13 eV deeper than measured; it binds localised holes less deeply than our study in r²SCAN, by up to 2 eV in the widest gaps."}, "notes": ["Charges from +1 to −1 were calculated, in a supercell of 96 atoms whose images lie 11.0 Å apart. There, at one mean-value k-point, away from Γ, VASP relaxed nine defect structures with PBEsol, and then, with r²SCAN, the best at each charge that the defect held. A relaxation stops, often at its first step in the second functional, once it is predicted to gain under 4 meV more in the first or 8 meV in the second, and that gain is counted. One that runs out of steps may have up to 50 meV left. The size correction (after Kumagai and Oba) uses a static permittivity of 8.4 to 13.8 by axis.", "Only the nearest neighbours are listed, so longer bonds may be left out.", "The remaining notes are on the crystal's structure and ground state.", "The gap in r²SCAN is typically 20 to 30% too narrow, by our tests."], "caution": "Some of these results are doubtful; see the notes after them.", "structure": {"cell": {"a": 10.961, "b": 3.697, "c": 4.064}, "sites": [["Y", "4c", 0.1014, 0.25, 0.2467], ["O", "4c", 0.0165, 0.25, 0.7449], ["F", "4c", 0.2736, 0.25, 0.5884]], "relaxed_in": "r²SCAN", "starting_structure": "a calculated one from the Alexandria database"}, "values": {"host_band_gap_eV": 6.66, "stable_charges": [0, -1], "further_charges_may_be_stable": true, "transition_levels": [{"charges": "0/-1", "above_valence_band_eV": 0.83, "below_conduction_band_eV": 5.83}]}, "ground_state": {"method": "r²SCAN", "program": "our DFT code", "energy_above_hull_meV_per_atom": 19, "magnetic_order": "none"}, "notes_on_the_results": {"notes": ["VASP then ran HSE06 on two of the defect's structures and on the perfect cell, with the atoms held. Those are the states that were stable in r²SCAN or might become so, and the hybrid hasn't tested any other charge. The valence-band top is the perfect cell's highest level, moved by r²SCAN's step from its k-point to the true top, and the gap of 6.7 eV is HSE06's by our DFT code.", "As the Fermi level rises through the gap, the defect's charge goes from 0 to −1. (0/−1) lies 0.83 eV above the valence-band top and 5.83 eV below the conduction-band bottom. No positive state was found to be stable in the gap (but no starting structure put a second hole into the first one's distortion).", "Counting from the valence-band top, the study from r²SCAN's energies, in the same gap, has (0/−1) at 1.43 eV. That study's energy at a charge of 0 isn't plain r²SCAN's, whose self-interaction tends to spread a carrier. The trapped hole's energy is taken from its orbital, as calculated in the same structure without that carrier.", "At a charge of −1, it has 4 O at 2.07 Å, where Y had 4 O at 2.23 to 2.26 Å and 3 F at 2.34 to 2.39 Å (of which 3 F are now 2.69 to 2.75 Å away), and lies 0.4 Å off the site. At a charge of 0, with one unpaired electron and 87% of the atoms' spin on two O, it has 4 O at 2.07 to 2.16 Å and 1 F at 2.19 Å, where Y had 4 O at 2.23 to 2.26 Å and 3 F at 2.34 to 2.39 Å (of which 2 F are now 2.59 Å away).", "With self-interaction taken out, the study in r²SCAN traps a hole 1.43 eV from the valence-band top, at a charge of 0. Methods can differ by half an eV or more on such a carrier, even on one structure.", "HSE06 often makes so wide a gap too narrow, by a few tenths of an eV or, in the widest, by over 2 eV, so levels may lie further from one edge or both than is given, and one just inside the true gap may be missed.", "The remaining notes are on the crystal's structure and ground state.", "The crystal lies 19 meV per atom above another structure of this formula, a measured one (COD 2106385) in space group R-3m."]}, "run_times": {"this_property": ["Our DFT code, r²SCAN single point (12 atoms, 60 k-points): 7 s on 4 vCPUs (AMD EPYC).", "Our DFT code, HSE06 single point (12 atoms, 36 k-points): 25 s on 16 vCPUs (AMD EPYC).", "Our DFT code, r²SCAN single point with band energies (12 atoms, 120 k-points, bands at 4 k-points): 13 s on 4 vCPUs (AMD EPYC).", "Our DFT code, r²SCAN DFPT Γ-point phonons, permittivity and Born charges with their ground state (12 atoms, 60 k-points, further k-points of its own for the field's response): 19 s on 16 vCPUs (AMD EPYC).", "pydefect, finite-size charge corrections, 16 runs: 2 to 4 s each on 4 vCPUs, summing to 42 s.", "Its runs, timed or not, include those on the perfect crystal, and the semilocal search for the defect's structures."]}}